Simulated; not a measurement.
{"formula": "Mn5VO8", "space_group": "C2/m", "property": "refractive index and optical absorption", "method": {"name": "r²SCAN+U by independent particles, moved to HSE06's gap, without excitons, local fields, phonons or spin–orbit coupling", "program": "dft", "known_error": "We have no test on magnets, and in our tests on 54 other crystals with direct gaps over 1.2 eV, it missed the refractive index measured below the gap by 3% on average."}, "notes": ["In a magnet one shift for all transitions is crude, and those within an ion's own shell, which colour many such crystals, are missing.", "The onsets share the error of HSE06's gap. In our tests on 44 magnetic insulators of 3d metals, HSE06 missed the measured gap, mostly an edge of absorption, by 0.7 eV on average, and was usually too wide.", "Coordinates of k are in the reciprocal axes of the conventional cell.", "The remaining notes are on the crystal's structure and ground state.", "In our tests on oxides of divalent Mn or Ni, the gap in r²SCAN with a U was mostly too narrow, by up to 1.8 eV.", "r²SCAN+U can choose the wrong magnetic order, or give one to a crystal that really has none."], "caution": "The crystal's structure or ground state is in some doubt; see the notes after the results.", "values": {"refractive_index_at_long_wavelengths": 2.16, "electronic_permittivity": 4.68, "refractive_index_at_589_nm": 2.27, "refractive_index_at_589_nm_by_polarisation": {"at 19° from a": 2.25, "at 28° from c": 2.27, "along b": 2.28}, "birefringence_at_long_wavelengths": 0.033, "birefringence_at_589_nm": 0.026, "abbe_number": null, "onset_of_direct_absorption_at_1_per_μm_eV": 3.07, "onset_above_band_gap_eV": 0.59, "onset_of_direct_absorption_at_10_per_μm_eV": 3.48, "direct_absorption_at_589_nm_per_μm": 0, "efficiency_of_an_ideal_solar_cell_0.5_μm_thick_by_direct_absorption_percent": 4.7}, "structure": {"cell": {"a": 19.6, "b": 6.223, "c": 5.392, "beta": 99.6}, "sites": [["Mn", "2a", 0, 0, 0], ["Mn", "2b", 0, 0.5, 0], ["Mn", "4h", 0, 0.2482, 0.5], ["Mn", "4i", 0.367, 0, 0.2396], ["Mn", "8j", 0.1322, 0.2453, 0.2567], ["V", "4i", 0.2137, 0, 0.8043], ["O", "4i", 0.0551, 0, 0.3227], ["O", "4i", 0.1843, 0, 0.086], ["O", "4i", 0.3055, 0, 0.865], ["O", "4i", 0.4294, 0, 0.6044], ["O", "8j", 0.0571, 0.2761, 0.8953], ["O", "8j", 0.1843, 0.2239, 0.6369]], "relaxed_in": "r²SCAN+U (U = 1.7 eV on Mn and 1 eV on V)", "starting_structure": "a calculated one from the Materials Project"}, "ground_state": {"method": "r²SCAN+U", "program": "dft", "energy_above_hull_meV_per_atom": 0, "magnetic_order": "ferrimagnetic"}, "notes_on_the_results": {"notes": ["Every transition is moved up by 1.18 eV, which makes the least direct gap 2.59 eV, as in HSE06. The band gap in HSE06 is 2.48 eV, and without a phonon or the flip of a spin nothing is absorbed between the two.", "The transition across r²SCAN+U's least direct gap, at the zone-boundary point k = (0, 0, 0.5), is forbidden or nearly so: its Kane energy 2|p|²/m is under 0.01 eV. The first transition at that point whose mean Kane energy is 1 eV or more lies 2.39 eV higher.", "Direct absorption that is under 1 per μm, but can still matter in a thick piece, begins at the least direct gap of 2.59 eV.", "Some polarisation reaches 1 per μm at 2.86 eV, and at 3.29 eV all of them do, a spread of 0.42 eV. The first polarisation lies nearly perpendicular to the bc plane and the last along b, 90° apart. In between, the strongest absorption falls back to 1.3 per μm, at 3.02 eV.", "Up to 10 eV, the mean ε₂, smoothed, has peaks of 3.3 at 3.7 eV, 5.4 at 5.2 eV, 4.2 at 6.4 eV and 5.1 at 7.5 eV.", "The mean index rises by 0.0987 from 656 to 486 nm, for an Abbe number of 12.8, which doesn't count, since the crystal absorbs at or near those wavelengths.", "Sunlight (AM1.5G) offers 6.4 mA/cm² above the band gap of 2.48 eV, of which a film 500 nm thick on a mirror, with no reflection at its front, absorbs 2.4 by direct transitions. With only the radiative loss of a perfect absorber with that gap, a film's efficiency would be 4.7%.", "The remaining notes are on the crystal's structure and ground state.", "In rougher runs, whose k-points may differ, another magnetic order has nearly the lowest one's energy, and a gap in r²SCAN+U that is about 0.6 eV narrower."]}, "run_times": {"this_property": ["HSE06 single point with band energies (28 atoms, 24 k-points, bands at 1 k-point, spin-polarised): 83 s on 16 vCPUs (AMD EPYC).", "r²SCAN+U single point with independent-particle optics, 2 runs (28 atoms, 120 k-points, spin-polarised): 71 s (1 k-point for the optics, 95 empty bands) and 37 min (135 empty bands) on 16 vCPUs (AMD EPYC).", "Together these used 11 vCPU-hours."]}}